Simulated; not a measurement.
{"formula": "CsOH·2H2O", "space_group": "Pca2_1", "property": "point defect", "of": {"defect": "K on Cs's site", "site": ["Cs", "4a", 0.154, 0.4028, 0.3882]}, "method": {"name": "HSE06 supercell at one k-point, with the atoms held where r²SCAN left them after a search in PBEsol, and corrected for its size", "program": "VASP 6.6.1, with our DFT code for the band gap and the permittivities, and pydefect 0.10.1 for the correction", "known_error": "This sort of defect wasn't checked systematically, but donors' levels deeper than 0.1 eV were 0.3 eV from measured ones on average, and anion vacancies' 0.5 eV; it binds localised holes less deeply than our study in r²SCAN, by up to 2 eV in the widest gaps."}, "notes": ["An electron that might trap itself beside it wasn't sought. Only the nearest neighbours are listed, so longer bonds may be left out.", "The remaining notes are on the crystal's structure and ground state.", "The gap in r²SCAN is typically 20 to 30% too narrow, by our tests."], "caution": "Some of these results are doubtful; see the notes after them.", "structure": {"cell": {"a": 13.205, "b": 6.745, "c": 9.038}, "sites": [["Cs", "4a", 0.0797, 0.0623, 0], ["Cs", "4a", 0.154, 0.4028, 0.3882], ["O", "4a", 0.0093, 0.3114, 0.6728], ["O", "4a", 0.0597, 0.6843, 0.7395], ["O", "4a", 0.1255, 0.5251, 0.0047], ["O", "4a", 0.1448, 0.8955, 0.3614], ["O", "4a", 0.197, 0.1921, 0.6934], ["O", "4a", 0.2287, 0.8069, 0.6252], ["H", "4a", 0.0341, 0.7507, 0.2454], ["H", "4a", 0.0439, 0.5447, 0.7108], ["H", "4a", 0.0719, 0.5864, 0.0708], ["H", "4a", 0.108, 0.5795, 0.9071], ["H", "4a", 0.1267, 0.7213, 0.692], ["H", "4a", 0.1232, 0.2265, 0.686], ["H", "4a", 0.1777, 0.8663, 0.4588], ["H", "4a", 0.1962, 0.8669, 0.2844], ["H", "4a", 0.2051, 0.0529, 0.6644], ["H", "4a", 0.2246, 0.707, 0.0889]], "relaxed_in": "r²SCAN", "starting_structure": "a measured one from the Crystallography Open Database"}, "values": {"host_band_gap_eV": 6.43, "stable_charges": [1, 0], "transition_levels": [{"charges": "+1/0", "above_valence_band_eV": 1.06, "below_conduction_band_eV": 5.37}]}, "ground_state": {"method": "r²SCAN", "program": "our DFT code", "energy_above_hull_meV_per_atom": 0, "magnetic_order": "none"}, "notes_on_the_results": {"notes": ["Charges from +2 to −2 were calculated, in a supercell of 144 atoms whose images lie 11.3 Å apart. There, at one mean-value k-point, away from Γ, VASP relaxed 16 defect structures with PBEsol, and then, with r²SCAN, the best at each charge that the defect held. A relaxation stops, often at its first step in the second functional, once it is predicted to gain under 4 meV more in the first or 8 meV in the second, and that gain is counted. One that runs out of steps may have up to 50 meV left. The size correction (after Kumagai and Oba) uses a static permittivity of 6.6 to 10.0 by axis. Of two sites it is on the one that is lowest at a charge of 0, by 0.09 eV in PBEsol. Its other charges were started only there, and on another site its levels may differ.", "VASP then ran HSE06 on two of the defect's structures and on the perfect cell, with the atoms held. Those are the states that were stable in r²SCAN or might become so, and the hybrid hasn't tested any other charge. The valence-band top is the perfect cell's highest level, moved by r²SCAN's step from its k-point to the true top, and the gap of 6.4 eV is HSE06's by our DFT code.", "As the Fermi level rises through the gap, the defect's charge goes from +1 to 0. (+1/0) lies 1.06 eV above the valence-band top and 5.37 eV below the conduction-band bottom. No negative state was found to be stable in the gap.", "Counting from the valence-band top, the study from r²SCAN's energies, in the same gap, has (+1/0) at 1.82 eV. That study's energy at a charge of +1 isn't plain r²SCAN's, whose self-interaction tends to spread a carrier. The trapped hole's energy is taken from its orbital, as calculated in the same structure without that carrier.", "At a charge of 0, it has 10 O at 2.73 to 3.69 Å and 14 H at 2.85 to 3.60 Å, where Cs had 15 H at 2.97 to 3.62 Å and 10 O at 3.00 to 3.60 Å (of which 1 H is now 3.67 Å away). At a charge of +1, with one unpaired electron and 94% of the atoms' spin on one O, it has 9 O at 2.70 to 3.59 Å and 12 H at 2.78 to 3.59 Å, where Cs had 15 H at 2.97 to 3.62 Å and 10 O at 3.00 to 3.60 Å (of which 1 O is now 3.59 Å away and 3 H are now 3.33 to 3.75 Å away), and lies 0.3 Å off the site, and 2 H atoms have moved 0.6 to 0.7 Å off their sites.", "With self-interaction taken out, the study in r²SCAN traps a hole 1.82 eV from the valence-band top, at a charge of +1. Methods can differ by half an eV or more on such a carrier, even on one structure.", "HSE06 often makes so wide a gap too narrow, by a few tenths of an eV or, in the widest, by over 2 eV, so levels may lie further from one edge or both than is given, and one just inside the true gap may be missed."]}, "run_times": {"this_property": ["Our DFT code, r²SCAN single point (72 atoms, 12 k-points): 23 s on 16 vCPUs (Intel Xeon).", "Our DFT code, HSE06 single point (72 atoms, 8 k-points): 76 s on 32 vCPUs (AMD EPYC).", "Our DFT code, r²SCAN single point with band energies (72 atoms, 32 k-points, bands at 4 k-points): 21 s on 16 vCPUs (Intel Xeon).", "Our DFT code, r²SCAN DFPT Γ-point phonons, permittivity and Born charges with their ground state (72 atoms, 12 k-points, further k-points of its own for the field's response): 4.8 min on 16 vCPUs (Intel Xeon).", "pydefect, finite-size charge corrections, 21 runs: 2 to 6 s each on 4 vCPUs (AMD EPYC), summing to 74 s.", "Its runs, timed or not, include those on the perfect crystal, and the semilocal search for the defect's structures."]}}